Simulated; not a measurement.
{"material": "R-3m Bi₄Se₃(0001) on P6₃/mmc CrSb(0001)", "family": "joints between two conductors", "design": {"substrate": "CrSb", "film": "Bi4Se3", "fit": 1}, "method": "One abrupt interface between two stoichiometric slabs in vacuum, at 0 K, with the film strained to the substrate. Indices are on the axes of each space group's standard setting. Each crystal was relaxed beforehand in r²SCAN+rVV10 in VASP. The learned potential PET-MAD ranked its faces and endings, and with D3 chose the arrangement, and but for magnetic metals and some other magnets set the film's thinning and inner displacements and each slab's far face, which DFT holds as they are. r²SCAN+rVV10 in our DFT code (PAW, 480 eV, dipole correction) relaxed up to 6 Å on each side of the interface, and the same atoms of each slab alone, for up to three pairs of endings. The values are those of the pair with the highest work of separation less the cost of its two cuts, which is the potential's less what the bare slabs gain in DFT.", "check_against_measurements": {"summary": "The works were compared with published values for 30 pairs. The 6 pairs of solid elements, whose values rest on estimated surface energies, were 0.27 J/m² off (root mean square), but the 24 of a metal on a carbide, nitride or boride, mostly measured as liquid drops and then raised by 28% (the median by which the solid metals' calculated surface energies exceed their liquids' measured surface tensions), were 1.3 J/m² too high on average, and their differences hardly beat predicting none (1.15 against 1.26 J/m²). The work functions of 41 faces, nearly all of elements, were 0.31 eV off, and 0.11 eV too low on average. Works between other compounds, and the distance, are unchecked. About a fifth of the library was added after this comparison: most of its magnets, ordered alloys and semimetals, every crystal of over 24 atoms, and those with Pr, Nd or a noble gas.", "properties": {"work of separation": {"bar": "missed, with an error in a change of 1.18 J/m², against a bar of 0.45 and 1.44 for predicting no change", "least_change_taken_as_resolved": "1.45 J/m²"}, "contact potential": {"bar": "missed, with an error in a change of 0.41 eV, against a bar of 0.30 and 0.82 for predicting no change", "least_change_taken_as_resolved": "0.45 eV"}}}, "warnings": ["r²SCAN often makes a magnetic metal's moments too large, as it may CrSb's.", "Nothing tests how far the two crystals would react in time, or whether this interface could be grown. Other faces, endings or oxygen contents can give very different values."], "caution": "Some of these results are doubtful; see the notes after them.", "substrate": {"formula": "CrSb", "space_group": "P6_3/mmc", "lattice_lengths_A": [4.161, 4.161, 5.501], "face": "(0001)", "cells_in_the_ending": 1, "outer_planes_before_relaxing": "Cr, Sb at 1.4 Å, Cr at 2.8 Å", "on_the_relaxed_bare_face": "each element's outermost atom lies at a depth of 0.0 Å for Cr and 1.3 Å for Sb", "space_group_note": "The group is that without the spins. The cell was relaxed in a magnetic order of lower symmetry.", "bare_work_function_eV": 3.46}, "film": {"formula": "Bi4Se3", "space_group": "R-3m", "lattice_lengths_A": [4.275, 4.275, 40.73], "face": "(0001)", "cells_in_the_ending": 1, "outer_planes_before_relaxing": "Se, Bi at 1.5 Å", "on_the_relaxed_bare_face": "each element's outermost atom lies at a depth of 0.0 Å for Se and 1.5 Å for Bi", "note": "The lattice lengths are the unstrained crystal's, and the bare levels the strained film's.", "bare_work_function_eV": 4.63}, "fit": "1 cell of Bi₄Se₃(0001) on 1 of CrSb(0001), with [11-20] along [11-20], in 15.0 Å² and 17 atoms; the film is strained by −2.7% and −2.7% in the plane and +4.7% along its normal", "values": {"work_of_separation_J_per_m2": 1.62, "shortest_distance_across_A": 2.61, "contact_potential_eV": 1.18}, "standard_errors": {}, "definitions": {"work_of_separation_J_per_m2": "The energy to part the interface into two relaxed slabs, with the film still strained.", "shortest_distance_across_A": "The shortest distance between an atom of the substrate and one of the film.", "contact_potential_eV": "The film's work function less the substrate's, on the bare faces that join."}, "search": ["the learned potential PET-MAD, with D3's dispersion, relaxed 64 placings of 4 pairs of endings, and has a work of separation of 2.88 J/m² for this one", "CrSb ends, before relaxing and in one cell of its face, in Cr, Sb at 1.4 Å, Cr at 2.8 Å", "Bi₄Se₃ ends, before relaxing and in one cell of its face, in Se, Bi at 1.5 Å", "the potential has no spin, and was given V in place of Cr", "in the search, magnetic CrSb kept its bulk's structure throughout"], "other_endings": ["in the same DFT with Bi₄Se₃ ending in Bi, Bi at 1.7 Å, which ranks 0.34 J/m² behind: contact potential +0.70 eV and work of separation 1.28 J/m², with a bare work function of 4.15 eV for Bi₄Se₃ and Bi–Cr nearest across (its joined cell's furthest atom, of Bi, moved 0.26 Å)"], "bonding": "shortest distance across 2.61 Å (Se–Cr, the film's atom first); contacts within 1.17 times their covalent radii and 0.7 Å of both atoms' shortest: Se–Cr 20.0 per nm² at 2.61–2.70 Å", "magnetism": ["bulk CrSb is antiferromagnetic, with 3.4 µB on Cr, which came lowest from 6 collinear starts in VASP's r²SCAN before it was relaxed, by 107 meV for each magnetic atom; longer and non-collinear orders weren't tried, and the real crystal's may differ", "in our DFT code's spheres, which differ from VASP's, its magnetic atoms nearest the interface have 3.3 µB on Cr, against 3.9 µB on Cr at the bare face; inside the slab they have 3.2 µB on Cr", "CrSb's cells are counted as magnetic ones, and its slab's moments needn't cancel", "with spins started as in the bulk, the joined cell has 2.7 µB, and its parts 4.1"], "moments_of_the_structures_atoms_bohr_magnetons": [-0.28, 3.18, 0.03, -3.25, -0.02, 3.17, -0.0, -3.2, -0.03, 3.31, 0.0, 0.0, 0.0, 0.0, -0.0, -0.02, -0.08], "structure": {"cell_A": [[4.161, 0.0, 0.0], [-2.08, 3.603, 0.0], [0.0, 0.0, 40.32]], "symbols": "Sb Cr Sb Cr Sb Cr Sb Cr Sb Cr Bi Bi Se Bi Se Bi Se", "substrate_atoms": 10, "positions_from_the_learned_potential_A": [[2.08, 1.2, 7.43], [0.0, 0.0, 8.8], [-0.0, 2.4, 10.18], [0.0, 0.0, 11.55], [2.08, 1.2, 12.93], [0.0, 0.0, 14.3], [-0.0, 2.4, 15.68], [0.0, 0.0, 17.05], [2.08, 1.2, 18.43], [0.0, 0.0, 19.8], [1.41, 3.23, 32.89], [-0.67, 2.03, 31.09], [1.42, 0.83, 28.32], [1.42, 3.23, 26.76], [-0.62, 2.04, 24.92], [0.75, 0.44, 22.87], [0.03, 2.42, 20.74]], "relaxed_positions_A": [[2.08, 1.2, 7.43], [0.0, 0.0, 8.8], [0.0, 2.4, 10.18], [0.0, 0.0, 11.55], [2.08, 1.2, 12.93], [0.0, 0.0, 14.3], [-0.01, 2.4, 15.67], [-0.02, -0.01, 17.02], [2.04, 1.18, 18.37], [-0.06, -0.03, 19.83], [1.65, 3.36, 33.22], [-0.43, 2.16, 31.41], [1.66, 0.95, 28.64], [1.66, 3.36, 27.08], [-0.38, 2.18, 25.22], [0.84, 0.48, 23.18], [-0.01, 2.41, 20.98]], "largest_force_eV_per_A": 0.073}, "notes_on_the_results": {"warnings": ["Bi₄Se₃ has few states at its Fermi level, which its faces, strain or doping can therefore move, and it's calculated without spin–orbit coupling.", "The joined cell has rearranged, moving an atom of Se in Bi₄Se₃ by 2.0 Å, and another search could end elsewhere.", "In the joined cell, through much of the slab of Bi₄Se₃, some distances between neighbours have changed by about 0.9 Å beyond any strain, so it may no longer have the structure that is named."]}, "run_times": ["structure search with the learned potential PET-MAD and D3 (17 atoms): 99 s on 16 vCPUs (AMD EPYC).", "r²SCAN+rVV10 relaxation of a slab in our DFT code, 5 runs (7 to 17 atoms): 23 to 336 s each on 16 vCPUs (AMD EPYC, Intel Xeon).", "r²SCAN+rVV10 single point of a slab in our DFT code, 5 runs (7 to 17 atoms): 22 to 169 s each on 16 vCPUs (AMD EPYC)."]}